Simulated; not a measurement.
{"formula": "CaAu2SnSe4", "space_group": "I222", "property": "Pockels effect", "method": {"name": "r²SCAN perturbation theory for χ⁽²⁾, the Raman tensors and the Born charges, and r²SCAN+rVV10 finite displacements for the vibrations at Γ, in a clamped cell at 0 K and at low optical frequency", "program": "The DFT code, with our own scripts for combining those by Veithen, Gonze and Ghosez's formula", "known_error": "In our tests on three crystals whose gaps in r²SCAN are under 1.5 eV, CdSe's r was 0.9 times the measured one, GaAs's 1.4 times, and CuCl's had the wrong sign."}, "notes": ["r is in Voigt's notation, with x, y and z along a, b and c. Symmetry gives the entries that aren't listed, and all change sign in the inverted crystal.", "Each largest value is over all polarisations of the light and directions of the field. The field's sense, which isn't given, is the one that makes r positive, and its parts' signs follow that.", "A field E changes the refractive index n by −n³rE/2.", "The values leave out spin–orbit coupling.", "The remaining notes are on the crystal's structure and ground state.", "The gap in r²SCAN+rVV10 is typically 20 to 30% too narrow, by our tests."], "caution": "The crystal's structure or ground state is in some doubt; see the notes after the results.", "structure": {"cell": {"a": 6.697, "b": 7.294, "c": 8.876}, "sites": [["Ca", "2a", 0, 0, 0], ["Au", "4h", 0.5, 0.2853, 0], ["Sn", "2d", 0, 0.5, 0], ["Se", "8k", 0.2111, 0.288, 0.8337]], "relaxed_in": "r²SCAN+rVV10", "starting_structure": "a calculated one from the Alexandria database"}, "values": {"largest_r_pm_per_V": 1.29, "largest_n3r_pm_per_V": 28.0, "largest_n3r_over_the_permittivity_along_the_field_pm_per_V": 3.2, "of_the_largest_r": {"light_polarised": "at θ = 45° from z and φ = 0° from x", "field": "along b", "electrons_part_pm_per_V": 1.0, "ions_part_pm_per_V": 0.29, "clamped_permittivity_along_the_field": 8.74, "vibrations_that_give_most": [{"frequency_cm-1": 194, "part_pm_per_V": 0.36, "kinetic_energy": "98% on Se"}, {"frequency_cm-1": 112, "part_pm_per_V": 0.24, "kinetic_energy": "69% on Se and 24% on Sn"}, {"frequency_cm-1": 204, "part_pm_per_V": -0.18, "kinetic_energy": "67% on Ca and 26% on Se"}]}, "r_pm_per_V": {"r52": -1.29, "r63": 0.76, "r41": 0.01}, "electrons_parts_pm_per_V": {"r52": -1.0, "r63": -1.17, "r41": -1.39}, "ions_parts_pm_per_V": {"r52": -0.29, "r63": 1.93, "r41": 1.4}, "refractive_indices_for_light_polarised": {"along a": 2.904, "along b": 2.466, "along c": 2.669}}, "ground_state": {"method": "r²SCAN+rVV10", "program": "dft", "energy_above_hull_meV_per_atom": 93, "magnetic_order": "none"}, "notes_on_the_results": {"notes": ["The electrons' response keeps r²SCAN's own gap, which is about 1.4 eV on its k-mesh, though a mesh can miss the band edges. The cell is clamped, as above its acoustic resonances, so the part that a piezoelectric strain adds is left out.", "The product n³r is largest for about the same light and field as r.", "The ratio of n³r to the clamped permittivity along the field is largest for about the same light and field as r.", "The remaining notes are on the crystal's structure and ground state.", "In a separate calculation of its elastic constants at 0 K, a strain lowered the structure's energy, so it came out mechanically unstable. These values are for it undistorted."]}, "run_times": {"this_property": ["r²SCAN DFPT Raman tensors and χ⁽²⁾ with their ground state (8 atoms, 4×4×4 k-mesh, 5×5×5 k-mesh for the density and further k-points of its own for the field's response): 4.2 min on 16 vCPUs (Intel Xeon).", "r²SCAN+rVV10 finite-difference Γ-point phonons with their ground state (8 atoms, 5×5×5 k-mesh): 2.2 min on 16 vCPUs (Intel Xeon).", "r²SCAN DFPT permittivity and Born charges with their ground state (8 atoms, 5×5×5 k-mesh, further k-points of its own for the field's response): 27 s on 16 vCPUs (Intel Xeon).", "Together these used 1.8 vCPU-hours."]}}